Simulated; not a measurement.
{"formula": "RbZn2(BO3)Cl2", "space_group": "R32", "property": "relaxed structure and formation energy", "method": {"name": "r²SCAN", "program": "our DFT code", "known_error": "On oxides and halides in our tests, it missed measured formation enthalpies by 0.07 eV per atom and volumes by 1% on average. Its competing phases and elements may have used one too. Put on one zero, their energies agreed within 0.13 meV per atom in nine of ten, but about one magnetic run in fifty ended in another state."}, "notes": ["A learned potential took the relaxation's first steps, and DFT finished it. No distortion of lower symmetry was looked for, except any that an order of spins or orbitals brings, so the crystal may be unstable against one.", "The hull is built from a list of measured and predicted phases of these elements, in the same method. Most of those were relaxed by a learned potential and then loosely by DFT, which in a few left the potential's cell as it was.", "The formation energy is relative to bcc Rb, hcp Zn, α-rhombohedral B, O₂ molecules and Cl₂ molecules.", "Our list of phases has no other structure of this formula, so none was compared.", "The gap in r²SCAN is typically 20 to 30% too narrow, by our tests."], "values": {"formation_energy_eV_per_atom": -2.045, "energy_above_hull_meV_per_atom": 0, "cohesive_energy_eV_per_atom": 4.38, "band_gap_eV": 4.37, "gap_is_direct": false, "least_direct_gap_eV": 4.78, "density_g_per_cm3": 2.94, "volume_Å3_per_atom": 21.71, "magnetic_order": "none", "dimensions_of_bonding": 3, "is_polar": false, "nearest_neighbours_Å": {"B–O": 1.37, "Zn–O": 1.95, "Zn–Cl": 2.26, "Rb–Cl": 3.28}, "neighbours": {"Rb": "6 Cl at 3.28 Å [RbCl₆ octahedron, angles 82 to 98°]", "Zn": "3 O at 1.95 Å and 1 Cl at 2.26 Å [ZnO₃Cl tetrahedron]", "B": "3 O at 1.37 Å", "O": "1 B at 1.37 Å and 2 Zn at 1.95 Å", "Cl": "1 Zn at 2.26 Å and 3 Rb at 3.28 Å"}, "shortest_distances_of_other_pairs_Å": {"Zn–Zn": 3.2}, "lowest_mixture_of_other_formulas": [{"formula": "Zn4B6O13", "space_group": "I-43m", "share_of_atoms": 0.426, "formation_energy_eV_per_atom": -2.308, "structure_is_from": "the Materials Project"}, {"formula": "Rb2ZnCl4", "space_group": "Pna2_1", "share_of_atoms": 0.389, "formation_energy_eV_per_atom": -1.942, "structure_is_from": "the Materials Project"}, {"formula": "ZnO", "space_group": "P6_3mc", "share_of_atoms": 0.185, "formation_energy_eV_per_atom": -1.636, "structure_is_from": "the Materials Project"}], "energy_above_that_mixture_meV_per_atom": -4}, "measured": ["Measured: optical gap 6.26 eV (UV absorption)."], "structure": {"cell": {"a": 4.972, "c": 27.379}, "sites": [["Rb", "3a", 0, 0, 0], ["Zn", "6c", 0, 0, 0.1926], ["B", "3b", 0, 0, 0.5], ["O", "9e", 0.7236, 0, 0.5], ["Cl", "6c", 0, 0, 0.275]], "relaxed_in": "r²SCAN", "before_relaxation": {"source": "a calculated one from the Open Quantum Materials Database", "space_group": "R32", "cell": {"a": 5.004, "c": 26.711}, "sites": [["Rb", "3a", 0, 0, 0], ["Zn", "6c", 0, 0, 0.1937], ["B", "3b", 0, 0, 0.5], ["O", "9e", 0.7244, 0, 0.5], ["Cl", "6c", 0, 0, 0.2783]]}}, "repeats": [{"of": "relaxation and ground state", "report": ["VASP relaxed RbZn₂(BO₃)Cl₂ again in r²SCAN, from our DFT code's structure but with its own starting spins, with VASP's own PAW files and energies of the elements. Our DFT code's values are in brackets.", "It has space group R32, with a = 4.975 Å (4.972 Å), c = 27.352 Å (27.379 Å), and no atom shifted by more than 0.004 Å within the cell.", "Formation energy: −2.040 eV per atom (−2.045).", "Volume: 21.72 Å³ per atom (21.71).", "Gap: 4.35 eV (4.37)."], "run_times": {"this_calculation": ["The learned potential PET-OMat, finite-difference Hessian to precondition DFT's relaxation (9 atoms): 11 s on 4 vCPUs (AMD EPYC)."]}}], "notes_on_the_results": {"notes": ["The relaxed crystal is itself among the listed phases, one from our own calculations.", "No moments survive from a start with parallel spins.", "The band gap is indirect, from a point near k = (0.33, 0.33, 0.5) to Γ. The least direct gap lies at Γ. Here k is in the reciprocal axes of the conventional cell."]}, "run_times": {"relaxation_and_ground_state": ["Our DFT code, r²SCAN single point, 2 runs (9 atoms): 9 s (49 k-points, spin-polarised) and 12 s (242 k-points) on 4 vCPUs (AMD EPYC).", "Our DFT code, r²SCAN relaxation (9 atoms, 49 k-points, 5 steps): 8 s on 4 vCPUs (AMD EPYC).", "Our DFT code, r²SCAN single point with band energies, 2 runs (9 atoms, 49 k-points): 6 s (bands at 14 k-points) and 10 s (bands at 57 k-points) on 4 vCPUs (AMD EPYC).", "Together these used 3.0 vCPU-minutes."]}}